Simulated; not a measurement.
{"formula": "Y12Ni6Ga", "space_group": "Im-3", "property": "a calculation that gave no result", "of": {"calculation": "magnetocrystalline anisotropy", "settings": {"functional": "r2SCAN", "self-consistent": false}}, "method": {"name": "magnetocrystalline anisotropy, for the crystal as relaxed in r²SCAN", "program": "dft"}, "caution": "The crystal's structure or ground state is in some doubt; see the notes after the results.", "structure": {"cell": {"a": 9.674}, "sites": [["Y", "24g", 0, 0.1877, 0.3014], ["Ni", "12e", 0.1212, 0, 0.5], ["Ga", "2a", 0, 0, 0]], "relaxed_in": "r²SCAN", "starting_structure": "a calculated one from the Alexandria database"}, "ground_state": {"method": "r²SCAN", "program": "dft", "energy_above_hull_meV_per_atom": 6, "magnetic_order": "ferromagnetic", "kind_of_order_is_decided_in_this_method": false}, "notes_on_the_results": {"notes": ["No orbital moments are given, since the spins' response to spin–orbit coupling could not be solved. By its cubic symmetry the crystal has no anisotropy of second order.", "The remaining notes are on the crystal's structure and ground state.", "The magnetic order is undecided, since the lowest states are too close to rank with confidence. DFT often gives a metal weak moments that the real one lacks, so this one's may not be real."]}, "run_times": {"this_calculation": ["r²SCAN single point with force-theorem magnetic anisotropy, stopped by an error (19 atoms, 5×5×5 k-mesh, spin-polarised): 77 s on 16 vCPUs (Intel Xeon)."]}}